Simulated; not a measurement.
{"series": "Guests in place of Si at the coincidence interface of Si-terminated CoSi2(111) with Si-terminated 3C-SiC(111)", "what_changes": "the guest", "about": "These values are gathered from the members' own records, and the series may have further members that aren't given here. A pair of members is compared in the methods that have both. The methods disagree on it if two put it in opposite orders, each by more than any stated margin, and it's otherwise too close to tell if one is within that margin. Signs are counted likewise. A percentage is null where the mean size is within the margin. Agreement between methods doesn't show that they're right.", "quantities": [{"quantity": "segregation energy, in eV: the guest's lowest form at the interface less its lowest in the bulk, so negative where it's bound", "methods_and_checks": [{"for": ["B in place of Si", "C in place of Si", "Al in place of Si", "P in place of Si", "S in place of Si", "Ti in place of Si", "Cu in place of Si", "As in place of Si", "Sb in place of Si"], "about": "r²SCAN relaxations, from a learned potential's search, with the other methods as single points on those structures, scaled to their own lattices. They're at 0 K, with one guest in a small periodic cell. A guest is kept to its named sort of site, in the bulk too, though it may prefer another. In our tests on 6 cases at interfaces, twice the area moved the lowest segregation energy by 0.04 eV on average (8% of the mean size, and at most 0.11 eV), and the change in the work of separation by 0.07 eV on average (8% of the mean size, and at most 0.18 eV). Harder searches on other potentials found a form over 0.05 eV lower, in the bulk or at the interface, in none of 20 random cases, and on the faces in 4 of 20. None of those tests had a compound wire or SiO2. Too few measurements could be compared to pass or fail our segregation energies at interfaces. Against the only one, a loosely measured enthalpy at Al's interface with Al₂O₃, r²SCAN bound the guest too weakly, by 57% of the measured size."}, {"for": ["Cl in place of Si"], "about": "r²SCAN relaxations, from a learned potential's search, with the other methods as single points on those structures, scaled to their own lattices. They're at 0 K, with one guest in a small periodic cell. A guest is kept to its named sort of site, in the bulk too, though it may prefer another. In our tests on 6 cases at interfaces, twice the area moved the lowest segregation energy by 0.04 eV on average (8% of the mean size, and at most 0.11 eV), and the change in the work of separation by 0.07 eV on average (8% of the mean size, and at most 0.18 eV). Harder searches on other potentials found a form over 0.05 eV lower, in the bulk or at the interface, in none of 20 random cases, and on the faces in 4 of 20. None of those tests had a compound wire or SiO2. The perfect crystal's energy, from which a segregation energy counts, is corrected to a cell of 324 sites, by r²SCAN's change there, in every method. Too few measurements could be compared to pass or fail our segregation energies at interfaces. Against the only one, a loosely measured enthalpy at Al's interface with Al₂O₃, r²SCAN bound the guest too weakly, by 57% of the measured size."}, {"for": ["Mn in place of Si", "Co in place of Si"], "about": "r²SCAN relaxations, from a learned potential's search, with the other methods as single points on those structures, scaled to their own lattices. They're at 0 K, with one guest in a small periodic cell. A guest is kept to its named sort of site, in the bulk too, though it may prefer another. In our tests on 6 cases at interfaces, twice the area moved the lowest segregation energy by 0.04 eV on average (8% of the mean size, and at most 0.11 eV), and the change in the work of separation by 0.07 eV on average (8% of the mean size, and at most 0.18 eV). Harder searches on other potentials found a form over 0.05 eV lower, in the bulk or at the interface, in none of 20 random cases, and on the faces in 4 of 20. None of those tests had a compound wire or SiO2. Too few measurements could be compared to pass or fail our segregation energies at interfaces. Against the only one, a loosely measured enthalpy at Al's interface with Al₂O₃, r²SCAN bound the guest too weakly, by 57% of the measured size."}], "members": [{"member": "B in place of Si", "r²SCAN": -1.02, "PBEsol": -0.67, "RPBE": -0.87}, {"member": "C in place of Si", "r²SCAN": -1.72, "PBEsol": -1.49, "RPBE": -1.52}, {"member": "Al in place of Si", "r²SCAN": -0.37, "PBEsol": -0.31, "RPBE": -0.31}, {"member": "P in place of Si", "r²SCAN": -0.69, "PBEsol": -0.64, "RPBE": -0.62}, {"member": "S in place of Si", "r²SCAN": -1.26, "PBEsol": -1.16, "RPBE": -1.14}, {"member": "Cl in place of Si", "r²SCAN": -1.55, "PBEsol": -1.32, "RPBE": -1.33}, {"member": "Ti in place of Si", "r²SCAN": -0.67, "PBEsol": -0.57, "RPBE": -0.58}, {"member": "Mn in place of Si", "r²SCAN": -0.52, "PBEsol": -0.3, "RPBE": -0.37}, {"member": "Co in place of Si", "r²SCAN": -0.29, "PBEsol": -0.18, "RPBE": -0.21}, {"member": "Cu in place of Si", "r²SCAN": -0.41, "PBEsol": -0.38, "RPBE": -0.36}, {"member": "As in place of Si", "r²SCAN": -0.72, "PBEsol": -0.68, "RPBE": -0.65}, {"member": "Sb in place of Si", "r²SCAN": -0.43, "PBEsol": -0.5, "RPBE": -0.45}], "agreement": {"margin": 0.05, "PBEsol against r²SCAN": {"on_each_member's_sign": {"agree": 12, "disagree": 0}, "on_each_pair's_order": {"agree": 56, "disagree": 2, "too_close_to_tell": 8}, "mean_difference": 0.121, "mean_absolute_difference_as_percent_of_the_mean_size": 16.5, "mean_absolute_difference_in_changes_between_members_as_percent_of_their_mean_size": 24.4}, "RPBE against r²SCAN": {"on_each_member's_sign": {"agree": 12, "disagree": 0}, "on_each_pair's_order": {"agree": 59, "disagree": 1, "too_close_to_tell": 6}, "mean_difference": 0.103, "mean_absolute_difference_as_percent_of_the_mean_size": 13.3, "mean_absolute_difference_in_changes_between_members_as_percent_of_their_mean_size": 14.4}}}, {"quantity": "change in the ideal work of separation, in eV for each guest, when the interface is parted into two free faces, with the guest on the face of the wire", "methods_and_checks": [{"for": ["B in place of Si", "C in place of Si", "Al in place of Si", "P in place of Si", "S in place of Si", "Cl in place of Si", "Ti in place of Si", "Cu in place of Si", "As in place of Si", "Sb in place of Si"], "about": "r²SCAN relaxations, from a learned potential's search, with the other methods as single points on those structures, scaled to their own lattices. They're at 0 K, with one guest in a small periodic cell. A guest is kept to its named sort of site, in the bulk too, though it may prefer another. In our tests on 6 cases at interfaces, twice the area moved the lowest segregation energy by 0.04 eV on average (8% of the mean size, and at most 0.11 eV), and the change in the work of separation by 0.07 eV on average (8% of the mean size, and at most 0.18 eV). Harder searches on other potentials found a form over 0.05 eV lower, in the bulk or at the interface, in none of 20 random cases, and on the faces in 4 of 20. None of those tests had a compound wire or SiO2. This sort missed its lab check, of the sign of a guest's effect on adhesion. With the guest in the lowest form that counted on either face, r²SCAN (in some cases r²SCAN+rVV10) had the right sign in 12 of 13 cases where it lowers a measured adhesion, and in 6 of 11 where it raises one (3 of 11 before we found values on oxides' faces unsound, and stopped counting them). With the guest kept on the wire's face those were 9 of 13 and 9 of 11. Most of the measurements are loose, and a bare face can be far more reactive than a real one."}, {"for": ["Mn in place of Si", "Co in place of Si"], "about": "r²SCAN relaxations, from a learned potential's search, with the other methods as single points on those structures, scaled to their own lattices. They're at 0 K, with one guest in a small periodic cell. A guest is kept to its named sort of site, in the bulk too, though it may prefer another. In our tests on 6 cases at interfaces, twice the area moved the lowest segregation energy by 0.04 eV on average (8% of the mean size, and at most 0.11 eV), and the change in the work of separation by 0.07 eV on average (8% of the mean size, and at most 0.18 eV). Harder searches on other potentials found a form over 0.05 eV lower, in the bulk or at the interface, in none of 20 random cases, and on the faces in 4 of 20. None of those tests had a compound wire or SiO2. This sort missed its lab check, of the sign of a guest's effect on adhesion. With the guest in the lowest form that counted on either face, r²SCAN (in some cases r²SCAN+rVV10) had the right sign in 12 of 13 cases where it lowers a measured adhesion, and in 6 of 11 where it raises one (3 of 11 before we found values on oxides' faces unsound, and stopped counting them). With the guest kept on the wire's face those were 9 of 13 and 9 of 11. Most of the measurements are loose, and a bare face can be far more reactive than a real one."}], "members": [{"member": "B in place of Si", "note": "In r²SCAN, PBEsol and RPBE, on the faces, the cell without the guest is magnetic, and the guest can change its moments. ", "r²SCAN": 0.23, "PBEsol": -0.01, "RPBE": 0.25}, {"member": "C in place of Si", "note": "In r²SCAN, PBEsol and RPBE, on the faces, the cell without the guest is magnetic, and the guest can change its moments. ", "r²SCAN": 0.87, "PBEsol": 0.76, "RPBE": 0.75}, {"member": "Al in place of Si", "note": "In r²SCAN, PBEsol and RPBE, on the faces, the cell without the guest is magnetic, and the guest can change its moments.", "r²SCAN": 0.3, "PBEsol": 0.25, "RPBE": 0.25}, {"member": "P in place of Si", "note": "In r²SCAN, PBEsol and RPBE, on the faces, the cell without the guest is magnetic, and the guest can change its moments. ", "r²SCAN": -0.22, "PBEsol": -0.19, "RPBE": -0.27}, {"member": "S in place of Si", "note": "In r²SCAN, PBEsol and RPBE, on the faces, the cell without the guest is magnetic, and the guest can change its moments. ", "r²SCAN": -0.82, "PBEsol": -0.73, "RPBE": -0.84}, {"member": "Cl in place of Si", "note": "In r²SCAN, PBEsol and RPBE, on the faces, the cell without the guest is magnetic, and the guest can change its moments. ", "r²SCAN": -2.0, "PBEsol": -1.76, "RPBE": -1.94}, {"member": "Ti in place of Si", "note": "In r²SCAN, PBEsol and RPBE, on the faces, the cell without the guest is magnetic, and the guest can change its moments.", "r²SCAN": 0.25, "PBEsol": 0.2, "RPBE": 0.22}, {"member": "Mn in place of Si", "r²SCAN": -0.26, "PBEsol": -0.51, "RPBE": -0.38}, {"member": "Co in place of Si", "r²SCAN": -0.71, "PBEsol": -1.13, "RPBE": -0.94}, {"member": "Cu in place of Si", "note": "In r²SCAN, PBEsol and RPBE, on the faces, the cell without the guest is magnetic, and the guest can change its moments.", "r²SCAN": -0.29, "PBEsol": -0.04, "RPBE": -0.22}, {"member": "As in place of Si", "note": "In r²SCAN, PBEsol and RPBE, on the faces, the cell without the guest is magnetic, and the guest can change its moments. ", "r²SCAN": -0.79, "PBEsol": -0.72, "RPBE": -0.8}, {"member": "Sb in place of Si", "note": "In r²SCAN, PBEsol and RPBE, on the faces, the cell without the guest is magnetic, and the guest can change its moments. ", "r²SCAN": -2.0, "PBEsol": -1.81, "RPBE": -1.82}], "agreement": {"margin": 0.05, "PBEsol against r²SCAN": {"on_each_member's_sign": {"agree": 10, "disagree": 0, "too_close_to_tell": 2}, "on_each_pair's_order": {"agree": 56, "disagree": 3, "too_close_to_tell": 7}, "mean_difference": -0.0208, "mean_absolute_difference_as_percent_of_the_mean_size": 22.8, "mean_absolute_difference_in_changes_between_members_as_percent_of_their_mean_size": 24.5}, "RPBE against r²SCAN": {"on_each_member's_sign": {"agree": 12, "disagree": 0}, "on_each_pair's_order": {"agree": 56, "disagree": 2, "too_close_to_tell": 8}, "mean_difference": -0.025, "mean_absolute_difference_as_percent_of_the_mean_size": 11.0, "mean_absolute_difference_in_changes_between_members_as_percent_of_their_mean_size": 12.0}}}, {"quantity": "change in the ideal work of separation, in eV for each guest, when the interface is parted into two free faces, with the guest on the face of the other material", "methods_and_checks": ["r²SCAN relaxations, from a learned potential's search, with the other methods as single points on those structures, scaled to their own lattices. They're at 0 K, with one guest in a small periodic cell. A guest is kept to its named sort of site, in the bulk too, though it may prefer another. In our tests on 6 cases at interfaces, twice the area moved the lowest segregation energy by 0.04 eV on average (8% of the mean size, and at most 0.11 eV), and the change in the work of separation by 0.07 eV on average (8% of the mean size, and at most 0.18 eV). Harder searches on other potentials found a form over 0.05 eV lower, in the bulk or at the interface, in none of 20 random cases, and on the faces in 4 of 20. None of those tests had a compound wire or SiO2. This sort missed its lab check, of the sign of a guest's effect on adhesion. With the guest in the lowest form that counted on either face, r²SCAN (in some cases r²SCAN+rVV10) had the right sign in 12 of 13 cases where it lowers a measured adhesion, and in 6 of 11 where it raises one (3 of 11 before we found values on oxides' faces unsound, and stopped counting them). With the guest kept on the wire's face those were 9 of 13 and 9 of 11. Most of the measurements are loose, and a bare face can be far more reactive than a real one."], "members": [{"member": "B in place of Si", "note": "In r²SCAN, PBEsol and RPBE, on the faces, the cell without the guest is magnetic, and the guest can change its moments. ", "r²SCAN": 0.16, "PBEsol": -0.25, "RPBE": -0.16}, {"member": "C in place of Si", "note": "In r²SCAN, PBEsol and RPBE, on the faces, the cell without the guest is magnetic, and the guest can change its moments. ", "r²SCAN": 0.72, "PBEsol": 0.39, "RPBE": 0.36}, {"member": "P in place of Si", "note": "In r²SCAN, PBEsol and RPBE, on the faces, the cell without the guest is magnetic, and the guest can change its moments. ", "r²SCAN": 0.24, "PBEsol": 0.11, "RPBE": -0.34}, {"member": "S in place of Si", "note": "In r²SCAN, PBEsol and RPBE, on the faces, the cell without the guest is magnetic, and the guest can change its moments. ", "r²SCAN": -0.49, "PBEsol": -0.66, "RPBE": -1.02}, {"member": "Cl in place of Si", "note": "In r²SCAN, PBEsol and RPBE, on the faces, the cell without the guest is magnetic, and the guest can change its moments. ", "r²SCAN": -3.01, "PBEsol": -2.72, "RPBE": -3.22}, {"member": "As in place of Si", "note": "In r²SCAN, PBEsol and RPBE, on the faces, the cell without the guest is magnetic, and the guest can change its moments. ", "r²SCAN": -0.62, "PBEsol": -0.72, "RPBE": -1.14}, {"member": "Sb in place of Si", "note": "In r²SCAN, PBEsol and RPBE, on the faces, the cell without the guest is magnetic, and the guest can change its moments. ", "r²SCAN": -2.0, "PBEsol": -1.95, "RPBE": -2.3}], "agreement": {"margin": 0.05, "all methods": {"on_each_member's_sign": {"agree": 5, "disagree": 2}, "on_each_pair's_order": {"agree": 20, "disagree": 1}}, "PBEsol against r²SCAN": {"on_each_member's_sign": {"agree": 6, "disagree": 1}, "on_each_pair's_order": {"agree": 21, "disagree": 0}, "mean_difference": -0.114, "mean_absolute_difference_as_percent_of_the_mean_size": 20.4, "mean_absolute_difference_in_changes_between_members_as_percent_of_their_mean_size": 17.8}, "RPBE against r²SCAN": {"on_each_member's_sign": {"agree": 5, "disagree": 2}, "on_each_pair's_order": {"agree": 20, "disagree": 1}, "mean_difference": -0.403, "mean_absolute_difference_as_percent_of_the_mean_size": 39.0, "mean_absolute_difference_in_changes_between_members_as_percent_of_their_mean_size": 10.8}}}]}